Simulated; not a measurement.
{"formula": "Nb5Sb4", "space_group": "I4/m", "property": "surface energy and work function", "of": {"face": "(1 0 0)", "termination": "Sb, with Nb at 1.07 Å beneath it as cut"}, "method": {"name": "r²SCAN on a slab", "program": "dft", "known_error": "In our r²SCAN tests, work functions were 0.2 eV too low on average and up to 0.7 (37 faces of 16 crystals), and five elements' mean surface energies within 21% of measurement; compounds' are untested."}, "notes": ["The surface stress is rough: in our test on one face of a metal, it went from 0.8 to 1.9 N/m with the mesh and the thickness.", "The cut isn't flat, but goes round some atoms.", "The cut breaks 10.8 Nb–Nb (3.38 Å) and 10.8 Nb–Sb (2.80 Å) bonds per nm², for the two new faces together.", "The slab is bare and stoichiometric. A learned potential (PET-OMat) chose its cut and starting positions, from which r²SCAN relaxed it. A reconstruction may have been missed, and no other thickness was tried.", "The values leave out spin–orbit coupling."], "caution": "The crystal's structure or ground state is in some doubt; see the notes after the results.", "values": {"surface_energy_J_per_m2": 1.07, "work_function_eV": 4.94, "tensile_surface_stress_averaged_over_directions_N_per_m": 0.7, "outer_atoms_move_out_from_slab_middle_A": {"Sb": 0.46}}, "structure": {"cell": {"a": 10.386, "c": 3.581}, "sites": [["Nb", "2a", 0, 0, 0], ["Nb", "8h", 0.3114, 0.3734, 0], ["Sb", "8h", 0.0543, 0.2914, 0]], "relaxed_in": "r²SCAN", "starting_structure": "a measured one from the Crystallography Open Database", "slab": {"atoms": 27, "thickness_A": 15.6, "surface_cell": {"a": 3.58, "b": 10.39, "gamma": 90.0}}}, "ground_state": {"method": "r²SCAN", "program": "dft", "energy_above_hull_meV_per_atom": 0, "magnetic_order": "none"}, "notes_on_the_results": {"notes": ["Relaxing forms new Nb–Nb bonds of 2.52 Å in place of severed ones.", "The remaining notes are on the crystal's structure and ground state.", "Learned potentials relaxed some other structures of this formula and put them higher, and DFT didn't calculate them, so one may still be lower."]}, "run_times": {"this_property": ["The learned potential PET-OMat, first guess at the structure, which DFT may not use (9 atoms): 7 s on 4 vCPUs (AMD EPYC).", "The learned potential PET-OMat, screening and relaxations of candidate slabs, 3 runs (at most 112 atoms): from 31 s (1 face) to 2.8 min (15 faces) on 16 vCPUs, summing to 3.9 min.", "r²SCAN relaxation in a fixed cell (18 atoms, 55 k-points, cell with vacuum, 5 steps): 72 s on 4 vCPUs (Intel Xeon 6975P-C).", "r²SCAN single point, 2 runs: 72 s (18 atoms, 128 k-points, cell with vacuum) and 3.7 min (9 atoms, 1,152 k-points) on 4 vCPUs (Intel Xeon).", "r²SCAN relaxation in a fixed cell, 2 runs (cell with vacuum, 7 steps): 28 s (27 atoms, 44 k-points) and 2.0 min (36 atoms, 33 k-points) on 16 vCPUs.", "r²SCAN single point, 4 runs: from 50 s (9 atoms, 1,248 k-points) to 2.1 min (36 atoms, 64 k-points, cell with vacuum) on 16 vCPUs (Intel Xeon), summing to 5.3 min.", "Together these used 3.5 vCPU-hours.", "These runs were for 3 cuts of its faces together."]}}